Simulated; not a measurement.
{"formula": "NaMnI3", "space_group": "P2_1/m", "property": "band gap", "method": {"name": "HSE06, without phonons or spin–orbit coupling, but for the values that name the coupling", "program": "dft", "known_error": "We have no test on such magnets, and in our tests on 44 magnetic insulators of 3d metals HSE06 missed the measured gap by 0.7 eV on average."}, "notes": ["Whether the gap is direct is judged in the zone of the magnetic cell, which is twice as large as the crystal's primitive cell and folds its bands.", "Excitations within a partly filled d shell can absorb light far below this gap.", "That is with the moments along c, and is only an estimate, since a magnet's band edges may be other states in the two methods.", "The remaining notes are on the crystal's structure and ground state.", "r²SCAN+U+rVV10 can choose the wrong magnetic order, or give one to a crystal that really has none."], "caution": "The crystal's structure or ground state is in some doubt; see the notes after the results.", "values": {"band_gap_eV": 3.65, "gap_type": "indirect, but nearly direct", "least_direct_gap_eV": 3.67, "band_gap_with_spin_orbit_eV": 3.42, "sizes_of_the_largest_moments_within_atomic_spheres_μB": {"Mn": 4.61}}, "structure": {"cell": {"a": 7.603, "b": 4.278, "c": 10.696, "beta": 103.07}, "sites": [["Na", "2e", 0.2209, 0.25, 0.479], ["Mn", "2e", 0.3585, 0.25, 0.8424], ["I", "2e", -0.0007, 0.25, 0.6939], ["I", "2e", 0.5348, 0.25, 0.3256], ["I", "2e", 0.7262, 0.25, 0.9945]], "relaxed_in": "r²SCAN+U+rVV10 (U = 1.7 eV on Mn)", "starting_structure": "a calculated one from the Alexandria database"}, "ground_state": {"method": "r²SCAN+U+rVV10", "program": "dft", "energy_above_hull_meV_per_atom": 40, "band_gap_eV": 3.17, "band_gap_with_spin_orbit_eV": 2.93, "magnetic_order": "antiferromagnetic"}, "notes_on_the_results": {"notes": ["The gap with spin–orbit coupling is HSE06's, less the 0.23 eV that the coupling takes from the gap in r²SCAN+U+rVV10 on this structure.", "The remaining notes are on the crystal's structure and ground state.", "The ground state's band edges weren't searched for again with spin–orbit coupling, so its gap with that may be too wide."]}, "run_times": {"this_property": ["HSE06 single point with band energies (20 atoms, 15 k-points, bands at 9 k-points, spin-polarised): 1.9 min on 32 vCPUs (Intel Xeon).", "PBEsol+U single point (20 atoms, 4 k-points, spin-polarised): 11 s on 4 vCPUs (Intel Xeon).", "HSE06 single point (20 atoms, 15 k-points, spin-polarised): 65 s on 32 vCPUs (Intel Xeon).", "Together these used 98 vCPU-minutes."]}}